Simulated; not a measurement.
{"material": "amorphous SiO₂/largely crystalline HfO₂ with an oxide layer of 50% Nb and 50% Tl", "family": "dipole layers between amorphous silica and largely crystalline hafnia", "design": {"dopant": "Nb", "codopant": "Tl", "share": 50}, "added_cations_1e14_per_cm2": {"Nb": 3.63, "Tl": 3.63}, "method": "Learned potentials made this structure. NEP89 quenched the two films, and PET-MAD relaxed them, and then, with every mass set to 25 u, melted the middle of the stack at 5000 K, held it at 3200 K for 4.5 ps, cooled it to 1400 K in 9 ps and then to 100 K, and relaxed it. r²SCAN at 500 eV (PAW, Γ point, dipole correction) then relaxed it for up to 12 steps, towards 0.12 eV/Å. Atoms tagged 0 stayed where the potentials put them, and those tagged 2 moved as one body. The undoped stacks' and crystalline oxides' values were calculated beforehand in the DFT code, with the same PAW files. A threshold shift is the vacuum step of a blank, which is the same stack with a layer of HfO₂, less this stack's.", "check_against_measurements": "This method missed its check: for six elements, differences between mean shifts were 0.32 V off, where 0.25 was allowed and predicting no change gives 0.44. That supports a large change's direction, and not its size. The other quantities are unchecked. No measured shift was compared for Nb. No measured shift was compared for Tl.", "limits": "There is no silicon channel, gate metal or fixed charge, and the layer was put at the interface by hand. The potentials have no explicit long-range electrostatics. PET-MAD's energies favour large dipoles more than r²SCAN's do, so it probably exaggerates differences between layers. The slab's free faces can set its gap. The melt's height is fixed by an assumed volume for each oxide, which the added thickness mostly repeats.", "note": "This is one small glass. Its step scatters from glass to glass by 0.6 to 1.2 V, depending on the layer, so only the mean of many is a prediction. A state's shares are as the DFT code divides it among the atoms, and another division would give other shares.", "zero_of_the_shifts": "The blank only adds HfO₂ to HfO₂, which should shift nothing, yet its vacuum step lies 0.26 ± 0.05 V from that of the stack with no layer, for an unknown cause. So the zero of these shifts is unsure by about that much, and those from the blank were mostly more negative than the measured ones.", "threshold_shift_of_all_cells_V": {"mean": -0.577, "standard_error": 0.077, "cells": 125, "mean_from_the_stack_with_no_layer": -0.313}, "r2SCAN": {"vacuum_step_hafnia_less_silica_eV": -2.081, "slab_gap_eV": 2.478, "highest_filled_state_shares": {"Si": 0.04, "O": 0.82, "Hf": 0.0, "Nb": 0.0, "Tl": 0.15}, "lowest_empty_state_shares": {"Si": 0.0, "O": 0.33, "Hf": 0.07, "Nb": 0.59, "Tl": 0.01}, "threshold_shift_V": 0.476, "largest_force_left_eV_per_angstrom": 0.096, "dopants": {"Nb": {"effective_coordination_number": 4.73, "oxygen_bond_angstrom": 1.908, "share_of_its_oxygens_on_Si": 0.26, "share_of_its_oxygens_on_Hf": 0.58}, "Tl": {"effective_coordination_number": 2.85, "oxygen_bond_angstrom": 2.593, "share_of_its_oxygens_on_Si": 0.18, "share_of_its_oxygens_on_Hf": 0.73}}, "Si_O_Si_bridges": 44, "oxygens_on_one_Si": 8, "O_O_bonds": 0}, "structure_from_the_learned_potentials": {"cell_angstrom": [10.5, 10.5, 30.0], "elements": "Si Si O O Si O O Si O Si Si Si O O O O Si Si O O O O Si O O O O O Si O Si O O O O O Si O Si O Si O O O O O O O O O Si O Si Si Si Si O Si O O O O O Si Si O O O O O O Si O Hf O Hf O O O O O O O O O Hf O Hf Hf O O O O O O Hf Hf O Hf Hf O O O O O O Hf Hf O Hf Hf Hf O O Hf O Hf O O Hf O Hf O O Hf Hf O Hf O O O O O O Hf O O O O Hf O Hf O O Nb O Nb O O Tl O O Tl Tl Nb O Nb O O O O Tl O O", "tags": "01100001000110100010110101011010010101101011100000010111000111101101010122212111112121121221121211112112222111212221222222221211222111221122111111111111111111111111", "positions_angstrom": [[4.136, 7.156, 6.594], [6.812, 8.673, 13.032], [6.158, 1.869, 14.788], [8.192, 3.64, 8.912], [0.783, 10.255, 6.246], [3.46, 0.611, 9.278], [5.888, 6.121, 8.812], [2.105, 6.063, 11.51], [10.328, 5.417, 8.191], [1.398, 2.364, 6.739], [1.23, 7.497, 6.165], [4.029, 8.083, 11.923], [7.494, 8.084, 11.665], [1.045, 3.868, 6.315], [2.052, 3.2, 9.773], [9.166, 0.664, 9.111], [3.33, 0.616, 7.67], [4.938, 7.411, 9.209], [7.434, 8.189, 14.429], [4.761, 0.127, 7.131], [3.178, 2.972, 13.525], [9.244, 4.104, 12.907], [5.347, 4.935, 7.79], [2.42, 1.162, 11.679], [4.253, 4.158, 8.7], [5.202, 8.291, 12.991], [7.31, 9.97, 7.347], [1.289, 6.64, 10.217], [8.987, 7.9, 11.041], [4.71, 5.647, 6.475], [0.482, 2.82, 9.692], [0.608, 2.029, 8.12], [0.932, 1.259, 5.61], [1.165, 10.031, 9.961], [3.703, 7.352, 8.153], [3.28, 5.124, 10.975], [5.804, 9.42, 7.415], [4.326, 2.811, 11.084], [9.59, 4.003, 14.509], [8.168, 1.87, 6.965], [10.18, 0.129, 10.269], [9.794, 10.191, 6.842], [6.911, 10.321, 13.035], [4.603, 0.888, 12.984], [4.677, 7.229, 10.746], [0.265, 6.257, 5.722], [1.03, 7.616, 7.794], [5.348, 8.243, 6.347], [2.071, 10.156, 7.264], [5.714, 8.797, 8.919], [7.937, 3.423, 7.339], [0.002, 1.663, 10.768], [8.584, 0.428, 7.589], [2.595, 0.044, 10.518], [3.504, 3.813, 10.077], [10.09, 4.985, 11.835], [6.418, 3.913, 7.162], [10.377, 4.962, 6.628], [2.784, 7.264, 5.737], [3.43, 9.39, 11.238], [9.464, 6.5, 11.757], [10.279, 4.128, 10.465], [2.151, 0.958, 15.682], [0.256, 6.779, 8.959], [3.646, 1.997, 12.333], [9.419, 7.587, 9.49], [2.973, 2.084, 7.041], [9.565, 9.462, 11.255], [0.846, 8.879, 5.395], [1.084, 5.228, 12.439], [8.918, 4.305, 6.384], [5.762, 0.472, 14.013], [3.561, 0.466, 24.541], [10.181, 7.463, 23.078], [6.047, 2.214, 22.778], [8.436, 5.774, 20.433], [6.044, 5.713, 22.785], [4.643, 7.461, 20.842], [1.894, 2.105, 18.883], [6.124, 0.61, 17.378], [2.185, 3.869, 20.678], [0.719, 7.307, 17.084], [0.795, 9.212, 22.785], [8.453, 7.543, 16.722], [0.793, 5.714, 22.791], [0.7, 7.567, 19.26], [9.893, 9.308, 18.988], [2.268, 2.214, 24.17], [0.696, 0.448, 19.377], [8.809, 3.962, 24.546], [8.77, 2.219, 22.582], [5.471, 9.892, 15.168], [5.635, 7.693, 17.094], [3.523, 2.221, 22.586], [9.876, 0.456, 20.979], [10.18, 3.964, 23.075], [3.311, 2.193, 20.476], [7.362, 0.649, 20.272], [0.721, 3.81, 19.084], [8.653, 2.243, 20.51], [6.045, 9.213, 22.782], [4.877, 2.122, 19.114], [9.63, 5.518, 15.052], [3.521, 9.212, 22.589], [3.559, 3.963, 24.544], [8.767, 5.713, 22.589], [2.267, 5.712, 24.174], [3.238, 9.209, 20.517], [2.133, 7.501, 20.738], [8.506, 9.184, 20.408], [2.266, 9.212, 24.173], [6.996, 8.905, 16.318], [8.809, 0.466, 24.536], [8.808, 7.464, 24.548], [7.516, 9.212, 24.17], [9.904, 7.532, 20.954], [10.184, 0.464, 23.069], [6.368, 3.962, 24.596], [3.518, 5.713, 22.588], [7.518, 2.214, 24.166], [3.558, 7.463, 24.543], [4.933, 0.464, 23.071], [6.37, 0.466, 24.596], [1.118, 3.962, 24.602], [3.175, 5.676, 20.462], [7.516, 5.712, 24.173], [10.336, 4.407, 17.402], [5.822, 4.041, 19.154], [1.12, 0.465, 24.596], [1.118, 7.466, 24.605], [6.368, 7.464, 24.598], [2.968, 3.735, 16.429], [4.666, 0.397, 20.935], [4.561, 9.309, 18.952], [4.93, 3.963, 23.07], [8.77, 9.21, 22.588], [7.382, 3.806, 20.449], [1.625, 5.691, 19.102], [0.796, 2.215, 22.782], [4.93, 7.461, 23.072], [4.484, 5.628, 18.872], [5.857, 7.402, 19.125], [9.545, 6.291, 18.873], [4.679, 3.987, 20.916], [9.783, 6.21, 16.856], [0.477, 3.205, 14.688], [7.35, 1.924, 16.245], [7.354, 7.49, 20.68], [8.503, 3.082, 15.278], [7.444, 2.655, 10.814], [9.848, 2.052, 18.941], [6.865, 3.147, 17.584], [10.281, 9.75, 15.048], [4.535, 5.693, 15.812], [5.781, 0.282, 19.153], [7.082, 9.139, 18.814], [2.223, 2.693, 15.186], [2.772, 7.205, 12.467], [1.887, 9.297, 18.908], [2.116, 0.473, 20.826], [6.995, 5.727, 18.928], [3.224, 9.168, 16.251], [8.279, 0.261, 16.182], [9.922, 4.026, 20.763]]}, "structure_after_r2SCAN": {"cell_angstrom": [10.5, 10.5, 30.0], "elements": "Si Si O O Si O O Si O Si Si Si O O O O Si Si O O O O Si O O O O O Si O Si O O O O O Si O Si O Si O O O O O O O O O Si O Si Si Si Si O Si O O O O O Si Si O O O O O O Si O Hf O Hf O O O O O O O O O Hf O Hf Hf O O O O O O Hf Hf O Hf Hf O O O O O O Hf Hf O Hf Hf Hf O O Hf O Hf O O Hf O Hf O O Hf Hf O Hf O O O O O O Hf O O O O Hf O Hf O O Nb O Nb O O Tl O O Tl Tl Nb O Nb O O O O Tl O O", "tags": "01100001000110100010110101011010010101101011100000010111000111101101010122212111112121121221121211112112222111212221222222221211222111221122111111111111111111111111", "positions_angstrom": [[4.136, 7.156, 6.594], [6.844, 8.747, 12.944], [6.331, 2.007, 14.618], [8.192, 3.64, 8.912], [0.783, 10.255, 6.246], [3.46, 0.611, 9.278], [5.888, 6.121, 8.812], [2.116, 6.089, 11.504], [10.328, 5.417, 8.191], [1.398, 2.364, 6.739], [1.23, 7.497, 6.165], [4.051, 8.104, 11.921], [7.479, 8.11, 11.578], [1.045, 3.868, 6.315], [2.054, 3.205, 9.768], [9.166, 0.664, 9.111], [3.33, 0.616, 7.67], [4.938, 7.411, 9.209], [7.541, 8.307, 14.319], [4.761, 0.127, 7.131], [3.207, 3.002, 13.502], [9.229, 4.184, 12.884], [5.347, 4.935, 7.79], [2.431, 1.172, 11.689], [4.253, 4.158, 8.7], [5.236, 8.361, 12.967], [7.31, 9.97, 7.347], [1.291, 6.658, 10.212], [8.985, 7.92, 10.999], [4.71, 5.647, 6.475], [0.489, 2.818, 9.692], [0.608, 2.029, 8.12], [0.932, 1.259, 5.61], [1.17, 10.043, 9.963], [3.703, 7.352, 8.153], [3.279, 5.134, 10.972], [5.804, 9.42, 7.415], [4.339, 2.823, 11.058], [9.634, 4.181, 14.47], [8.168, 1.87, 6.965], [10.187, 0.137, 10.264], [9.794, 10.191, 6.842], [6.969, 10.396, 12.892], [4.647, 0.934, 12.951], [4.684, 7.235, 10.748], [0.265, 6.257, 5.722], [1.03, 7.616, 7.794], [5.348, 8.243, 6.347], [2.071, 10.156, 7.264], [5.714, 8.797, 8.919], [7.937, 3.423, 7.339], [0.008, 1.665, 10.774], [8.584, 0.428, 7.589], [2.6, 0.054, 10.522], [3.5, 3.826, 10.072], [10.095, 5.019, 11.796], [6.418, 3.913, 7.162], [10.377, 4.962, 6.628], [2.784, 7.264, 5.737], [3.434, 9.402, 11.241], [9.463, 6.525, 11.707], [10.28, 4.13, 10.449], [2.022, 1.112, 15.699], [0.256, 6.779, 8.959], [3.665, 2.021, 12.311], [9.42, 7.608, 9.452], [2.973, 2.084, 7.041], [9.58, 9.466, 11.247], [0.846, 8.879, 5.395], [1.079, 5.266, 12.423], [8.918, 4.305, 6.384], [5.888, 0.601, 13.903], [3.707, 0.764, 24.438], [10.327, 7.761, 22.974], [6.193, 2.512, 22.674], [8.602, 6.063, 20.328], [6.191, 6.011, 22.681], [4.788, 7.747, 20.75], [2.057, 2.39, 18.801], [6.092, 0.906, 17.261], [2.329, 4.173, 20.583], [0.912, 7.553, 16.95], [0.942, 9.51, 22.682], [8.631, 7.76, 16.652], [0.939, 6.012, 22.687], [0.853, 7.841, 19.146], [10.043, 9.587, 18.887], [2.414, 2.512, 24.066], [0.857, 0.734, 19.272], [8.956, 4.26, 24.443], [8.916, 2.517, 22.478], [5.627, 10.054, 15.089], [5.804, 7.931, 17.037], [3.669, 2.519, 22.482], [10.03, 0.752, 20.869], [10.327, 4.261, 22.971], [3.452, 2.49, 20.38], [7.517, 0.964, 20.142], [0.885, 4.095, 18.984], [8.81, 2.541, 20.404], [6.192, 9.51, 22.679], [5.009, 2.419, 19.05], [9.744, 5.719, 14.95], [3.668, 9.509, 22.485], [3.705, 4.261, 24.44], [8.914, 6.01, 22.486], [2.413, 6.01, 24.071], [3.382, 9.487, 20.418], [2.271, 7.78, 20.633], [8.658, 9.489, 20.297], [2.413, 9.51, 24.069], [7.148, 9.054, 16.179], [8.956, 0.764, 24.433], [8.954, 7.761, 24.444], [7.662, 9.51, 24.067], [10.055, 7.808, 20.836], [10.33, 0.762, 22.966], [6.514, 4.26, 24.492], [3.664, 6.01, 22.484], [7.664, 2.512, 24.063], [3.704, 7.76, 24.439], [5.08, 0.762, 22.968], [6.517, 0.763, 24.492], [1.264, 4.26, 24.498], [3.344, 5.965, 20.364], [7.662, 6.01, 24.069], [10.583, 4.667, 17.262], [6.0, 4.317, 19.058], [1.267, 0.762, 24.492], [1.264, 7.763, 24.502], [6.514, 7.762, 24.495], [2.987, 3.828, 16.421], [4.818, 0.679, 20.832], [4.703, 9.587, 18.862], [5.076, 4.261, 22.967], [8.916, 9.507, 22.484], [7.534, 4.09, 20.369], [1.844, 5.98, 18.953], [0.942, 2.513, 22.679], [5.077, 7.759, 22.968], [4.637, 5.91, 18.765], [6.025, 7.685, 19.03], [9.736, 6.51, 18.758], [4.829, 4.296, 20.818], [9.97, 6.447, 16.728], [0.524, 3.378, 14.621], [7.405, 2.103, 16.182], [7.523, 7.787, 20.57], [8.573, 3.302, 15.301], [7.428, 2.676, 10.809], [10.016, 2.354, 18.844], [7.031, 3.333, 17.574], [10.381, 10.133, 14.823], [3.566, 6.215, 16.285], [5.914, 0.571, 19.053], [7.222, 9.453, 18.732], [2.233, 2.822, 15.154], [2.79, 7.226, 12.463], [2.036, 9.574, 18.81], [2.263, 0.754, 20.727], [7.161, 6.005, 18.851], [3.384, 9.513, 16.233], [8.339, 0.461, 16.146], [10.079, 4.319, 20.666]]}, "run_times": ["melt and quench of 2 cells with the learned potential PET-MAD, 64 runs (164 atoms): 2,164 to 11,485 s each on 4 vCPUs (AMD EPYC, Intel Xeon).", "r²SCAN relaxation, 126 runs (164 atoms): 118 to 1,470 s each on 16 vCPUs (AMD EPYC, Intel Xeon).", "HSE06 single point, 4 runs (164 atoms): 446 to 1,003 s each on 16 vCPUs (AMD EPYC, Intel Xeon)."]}